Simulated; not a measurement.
{"formula": "BaCuCrS3", "space_group": "P2_1/m", "property": "relaxed structure and formation energy", "method": {"name": "r²SCAN", "program": "dft", "known_error": "On compounds other than oxides and halides in our tests, it missed measured formation enthalpies by 0.06 eV per atom and volumes by 1.6% on average. Its competing phases and elements may have used any of our builds. Put on one zero, their energies agreed within 0.13 meV per atom in nine of ten, but about one magnetic run in fifty ended in another state."}, "notes": ["A learned potential took the relaxation's first steps, and DFT finished it. No distortion of lower symmetry was looked for, except any that an order of spins or orbitals brings, so the crystal may be unstable against one.", "The hull is built from a list of measured and predicted phases of these elements, in the same method. Most of those were relaxed by a learned potential and then loosely by DFT, which in a few left the potential's cell as it was.", "In our tests the cohesive energies of 22 transition metals missed by 0.4 eV per atom on average, and a compound carries its elements' errors in proportion.", "A label such as S1 counts that element's sites, in the structure's order.", "The formation energy is relative to bcc Ba, fcc Cu, antiferromagnetic bcc Cr and orthorhombic S₈.", "Our list of phases has no other structure of this formula, so none was compared.", "Its gap is called direct or indirect in the zone of the magnetic cell, which is twice as large as the crystal's primitive cell and folds its bands.", "r²SCAN can choose the wrong magnetic order, or give one to a crystal that really has none."], "caution": "Some of these results are doubtful; see the notes after them.", "structure": {"cell": {"a": 7.805, "b": 3.808, "c": 8.749, "beta": 108.74}, "sites": [["Ba", "2e", 0.2183, 0.25, 0.2595], ["Cu", "2e", 0.0811, 0.25, 0.5933], ["Cr", "2e", 0.6715, 0.25, 0.1483], ["S", "2e", 0.1255, 0.25, 0.8657], ["S", "2e", 0.5331, 0.25, 0.8601], ["S", "2e", 0.7617, 0.25, 0.4454]], "relaxed_in": "r²SCAN", "before_relaxation": {"source": "a calculated one from the Alexandria database", "space_group": "P2_1/m", "cell": {"a": 7.748, "b": 3.835, "c": 8.817, "beta": 108.98}, "sites": [["Ba", "2e", 0.2214, 0.25, 0.2613], ["Cu", "2e", 0.0849, 0.25, 0.596], ["Cr", "2e", 0.6727, 0.25, 0.1484], ["S", "2e", 0.1249, 0.25, 0.8664], ["S", "2e", 0.5321, 0.25, 0.8631], ["S", "2e", 0.7578, 0.25, 0.4439]]}}, "values": {"formation_energy_eV_per_atom": -1.324, "energy_above_hull_meV_per_atom": 9, "cohesive_energy_eV_per_atom": 4.37, "band_gap_eV": 0.7, "gap_is_direct": true, "least_direct_gap_eV": 0.7, "density_g_per_cm3": 4.71, "volume_Å3_per_atom": 20.52, "magnetic_order": "antiferromagnetic", "kind_of_order_is_decided_in_this_method": true, "net_moment_μB_per_formula_unit": 0.0, "dimensions_of_bonding": 3, "is_polar": false, "nearest_neighbours_Å": {"Cu–S": 2.3, "Cr–S": 2.4, "Ba–S": 3.13}, "neighbours": {"Ba": "8 S (7 at 3.13 to 3.29 and 1 at 4.02 Å), 3 Cu (1 at 3.42 and 2 at 3.56 Å), 2 Ba at 3.81 Å and 2 Cr at 3.96 and 4.06 Å [1 more S at 4.37 Å]", "Cu": "4 S (1 at 2.30, 2 at 2.35 and 1 at 2.41 Å) and 2 Cu at 2.56 Å [CuS₄ tetrahedron, angles 104 to 115°]", "Cr": "6 S (1 at 2.40, 3 at 2.47 and 2 at 2.50 Å) [CrS₆ octahedron, angles 80 to 101°]", "S1": "1 Cu at 2.30 Å, 2 Cr at 2.50 Å and 3 Ba (2 at 3.18 and 1 at 3.29 Å)", "S2": "3 Cr (1 at 2.40 and 2 at 2.47 Å) and 2 Ba at 3.13 Å", "S3": "3 Cu (2 at 2.35 and 1 at 2.41 Å), 1 Cr at 2.47 Å and 3 Ba (2 at 3.17 and 1 at 4.02 Å)"}, "shortest_distances_of_other_pairs_Å": {"Cu–Cr": 3.11, "Cr–Cr": 3.61}, "lowest_mixture_of_other_formulas": [{"formula": "BaCr2S4", "space_group": "Pmmn", "share_of_atoms": 0.583, "formation_energy_eV_per_atom": -1.477, "structure_is_by_analogy": true}, {"formula": "BaCu2S2", "space_group": "P2_1/c", "share_of_atoms": 0.417, "formation_energy_eV_per_atom": -1.13, "structure_is_from": "our own calculations"}], "energy_above_that_mixture_meV_per_atom": 9}, "notes_on_the_results": {"notes": ["Through its 8 S, Ba shares faces with 2 Ba and 1 Cr, edges with 4 Ba, 3 Cu and 3 Cr, and corners with 6 Cu and 6 Cr. Through its 4 S, Cu shares edges with 3 Ba, 2 Cu and 2 Cr, and corners with 6 Ba, 2 Cu (Cu–S–Cu 108°) and 1 Cr. Through its 6 S, Cr shares a face with 1 Ba, edges with 3 Ba, 2 Cu and 4 Cr, and corners with 6 Ba and 1 Cu.", "The BaCu₂S₂ in the mixture lies 10 meV per atom below a measured form, which is in space group Pnma (COD 1521193).", "Without a U, the gap in r²SCAN of a compound with moments on an open d shell can be several times too narrow."]}, "run_times": {"relaxation_and_ground_state": ["The learned potential PET-OMat, first guess at the structure, which DFT may not use (12 atoms): 7 s on 4 vCPUs (Intel Xeon).", "r²SCAN single point, 6 runs (12 atoms): from 12 s (36 k-points, spin-polarised) to 28 s (80 k-points, spin-polarised, light settings) on 4 vCPUs (AMD EPYC), summing to 1.9 min.", "r²SCAN single point, 11 runs (spin-polarised): from 11 s (24 atoms, 42 k-points, light settings) to 22 s (24 atoms, 80 k-points) on 16 vCPUs (AMD EPYC), summing to 2.6 min.", "r²SCAN relaxation (12 atoms, 80 k-points, spin-polarised, 6 steps): 17 s on 16 vCPUs (AMD EPYC).", "r²SCAN single point with band energies, 2 runs (24 atoms, 80 k-points, spin-polarised): 28 s (bands at 5 k-points) and 63 s (bands at 108 k-points) on 16 vCPUs (AMD EPYC).", "Together these used 79 vCPU-minutes."]}}